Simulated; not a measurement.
{"material": "amorphous SiO₂/largely crystalline HfO₂ with an oxide layer of 50% P and 50% Y", "family": "dipole layers between amorphous silica and largely crystalline hafnia", "design": {"dopant": "P", "codopant": "Y", "share": 50}, "added_cations_1e14_per_cm2": {"P": 3.63, "Y": 3.63}, "method": "Learned potentials made this structure. NEP89 quenched the two films, and PET-MAD relaxed them, and then, with every mass set to 25 u, melted the middle of the stack at 5000 K, held it at 3200 K for 4.5 ps, cooled it to 1400 K in 9 ps and then to 100 K, and relaxed it. r²SCAN at 500 eV (PAW, Γ point, dipole correction) then relaxed it for up to 12 steps, towards 0.12 eV/Å. Atoms tagged 0 stayed where the potentials put them, and those tagged 2 moved as one body. A threshold shift is the vacuum step of a blank, which is the same stack with a layer of HfO₂, less this stack's. In trials with P alone, no chain of bonds joined the silica to the hafnia in 3 of 16 cells. The shift of such a cell is that of two separate faces with the oxide between them, and not of a bonded gate stack.", "check_against_measurements": "This method missed its check: for six elements, differences between mean shifts were 0.32 V off, where 0.25 was allowed and predicting no change gives 0.44. That supports a large change's direction, and not its size. The other quantities are unchecked. No measured shift was compared for P. Measured with Y alone, in other stacks: −0.14 V for 0.1 nm of its oxide, and −0.22 V for 0.7 nm (Zheng et al., IEEE Transactions on Electron Devices, 2022).", "limits": "There is no silicon channel, gate metal or fixed charge, and the layer was put at the interface by hand. The potentials have no explicit long-range electrostatics. PET-MAD's energies favour large dipoles more than r²SCAN's do, so it probably exaggerates differences between layers. The slab's free faces can set its gap.", "note": "This is one small glass. Its step scatters by about 0.8 V from glass to glass, so only the mean of many is a prediction. A state's shares are as the DFT code divides it among the atoms, and another division would give other shares.", "caution": "Some of these results are doubtful; see the notes after them.", "zero_of_the_shifts": "The blank only adds HfO₂ to HfO₂, which should shift nothing, yet its vacuum step lies 0.26 ± 0.05 V from that of the stack with no layer, for an unknown cause. So the zero of these shifts is unsure by about that much, and those from the blank were mostly more negative than the measured ones.", "threshold_shift_of_all_cells_V": {"mean": -0.352, "standard_error": 0.103, "cells": 126, "mean_from_the_stack_with_no_layer": -0.091}, "r2SCAN": {"vacuum_step_hafnia_less_silica_eV": -0.627, "slab_gap_eV": 4.165, "highest_filled_state_shares": {"O": 0.95, "Si": 0.0, "Hf": 0.04, "Y": 0.0, "P": 0.0}, "lowest_empty_state_shares": {"O": 0.39, "Si": 0.0, "Hf": 0.61, "Y": 0.0, "P": 0.0}, "threshold_shift_V": -0.323, "largest_force_left_eV_per_angstrom": 0.078, "dopants": {"P": {"effective_coordination_number": 3.94, "oxygen_bond_angstrom": 1.539, "share_of_its_oxygens_on_Si": 0.07, "share_of_its_oxygens_on_Hf": 0.6}, "Y": {"effective_coordination_number": 5.03, "oxygen_bond_angstrom": 2.224, "share_of_its_oxygens_on_Si": 0.35, "share_of_its_oxygens_on_Hf": 0.47}}, "Si_O_Si_bridges": 44, "oxygens_on_one_Si": 7, "O_O_bonds": 0}, "structure_from_the_learned_potentials": {"cell_angstrom": [10.5, 10.5, 30.0], "elements": "O O O O Si O O Si O O O Si O O Si O O Si O O O O O O O O O O Si O Si O Si O O Si O Si O O O O Si O Si O O Si O O Si Si Si O O Si O O O O O Si Si O Si Si O Si Si Si O O O O O O O O O O Hf Hf Hf Hf Hf O Hf O O Hf Hf O O O O O O O O Hf O O O Hf Hf O Hf O O Hf Hf O Hf O O Hf O O O O O O Hf O O Hf Hf Hf O O Hf Hf Hf O Hf O O O O O O O O O O O Y P O O O O P O Y O Y P O Y O P O O O O O O", "tags": "010000101011000010001100101101100111011101101010101010001111111000110110212121212221211122121222221122121221111222212111122112112111222211111221111111111111111111111111", "positions_angstrom": [[1.927, 1.31, 7.749], [7.305, 5.91, 16.519], [3.949, 4.829, 5.978], [0.362, 1.265, 5.628], [1.901, 1.433, 6.116], [4.692, 8.739, 5.494], [6.425, 6.758, 12.162], [2.369, 4.428, 6.108], [1.272, 1.383, 12.27], [0.579, 6.617, 7.551], [0.99, 5.963, 11.866], [3.958, 5.557, 14.854], [9.398, 4.539, 7.329], [5.057, 4.369, 8.178], [8.849, 8.543, 6.173], [2.846, 0.21, 5.601], [0.876, 9.17, 12.009], [0.757, 1.27, 8.865], [10.086, 7.746, 5.452], [2.122, 8.178, 5.972], [10.155, 7.92, 9.956], [8.782, 5.674, 11.652], [7.41, 8.107, 5.54], [7.438, 3.297, 8.554], [5.195, 2.58, 9.977], [5.612, 6.641, 6.787], [4.836, 7.859, 9.542], [2.315, 8.039, 9.972], [5.364, 5.053, 6.747], [10.359, 3.632, 11.86], [2.5, 5.356, 12.124], [6.166, 9.104, 7.612], [8.04, 3.655, 7.077], [1.019, 2.431, 9.915], [10.492, 5.058, 9.64], [8.644, 8.153, 9.342], [9.86, 1.13, 8.061], [0.38, 0.176, 11.711], [2.852, 5.643, 13.664], [0.596, 4.277, 16.586], [2.357, 2.89, 5.554], [8.124, 9.509, 10.042], [7.293, 6.062, 11.063], [6.804, 4.389, 6.266], [1.2, 2.824, 11.494], [1.598, 4.3, 7.563], [7.019, 1.106, 11.07], [5.981, 8.136, 6.304], [3.621, 1.977, 14.184], [1.528, 5.65, 5.353], [5.469, 1.174, 10.686], [9.491, 1.085, 6.473], [6.065, 3.772, 9.316], [8.904, 10.156, 6.022], [3.611, 9.394, 7.8], [0.962, 7.053, 6.034], [5.084, 4.479, 14.507], [9.341, 0.438, 11.881], [7.693, 6.926, 9.714], [0.782, 10.418, 9.983], [6.52, 4.762, 10.48], [7.874, 10.288, 11.477], [3.741, 7.581, 10.714], [8.875, 8.168, 7.747], [4.966, 9.235, 8.69], [0.256, 5.11, 8.067], [3.524, 5.999, 11.049], [10.22, 5.142, 11.244], [3.306, 9.262, 6.2], [0.962, 8.657, 10.448], [5.078, 10.5, 9.659], [8.444, 2.309, 6.253], [2.531, 6.582, 24.585], [7.598, 4.993, 18.935], [2.527, 1.333, 24.588], [9.399, 7.825, 20.426], [6.029, 9.022, 24.644], [1.225, 2.702, 18.736], [4.276, 1.372, 22.634], [6.018, 1.396, 14.078], [9.53, 5.211, 23.114], [4.279, 2.625, 24.218], [0.78, 7.874, 24.215], [0.451, 8.848, 17.354], [7.778, 7.875, 24.215], [9.014, 9.323, 16.997], [2.643, 9.416, 19.238], [9.592, 0.27, 21.077], [7.778, 1.375, 22.633], [0.779, 2.624, 24.216], [0.632, 1.338, 20.252], [2.53, 9.022, 24.647], [0.785, 10.447, 18.881], [0.781, 4.096, 22.827], [0.775, 1.373, 22.632], [2.53, 3.774, 24.645], [9.528, 6.579, 24.586], [7.776, 6.624, 22.631], [4.701, 7.006, 15.11], [10.064, 2.437, 17.415], [6.027, 6.581, 24.586], [9.529, 3.77, 24.639], [2.524, 0.512, 20.811], [2.532, 10.461, 23.119], [7.906, 1.187, 20.496], [6.029, 1.332, 24.588], [6.029, 5.211, 23.115], [1.076, 7.944, 18.915], [8.516, 3.751, 16.921], [7.796, 6.735, 20.444], [4.453, 1.371, 20.528], [7.779, 9.348, 22.828], [6.029, 10.461, 23.118], [9.53, 9.019, 24.639], [6.03, 3.773, 24.642], [5.689, 4.131, 19.445], [4.277, 6.622, 22.629], [6.939, 7.484, 18.672], [4.37, 0.08, 19.023], [2.448, 5.598, 21.042], [3.401, 2.374, 16.839], [4.279, 4.095, 22.828], [4.279, 7.873, 24.216], [6.098, 0.078, 20.962], [0.721, 6.916, 16.452], [7.78, 2.625, 24.216], [2.874, 3.914, 17.997], [4.097, 6.813, 20.575], [4.279, 9.346, 22.829], [5.966, 5.4, 20.987], [0.613, 6.657, 20.533], [5.957, 9.128, 19.284], [9.531, 10.46, 23.116], [0.783, 9.347, 22.829], [2.53, 5.21, 23.115], [7.779, 4.097, 22.827], [4.162, 5.494, 18.975], [3.347, 5.231, 16.369], [3.87, 3.033, 19.615], [9.574, 5.395, 20.974], [5.566, 4.027, 17.494], [9.53, 1.328, 24.588], [0.778, 6.622, 22.631], [6.313, 2.468, 20.328], [6.495, 9.769, 17.013], [7.759, 10.297, 18.976], [5.565, 8.264, 13.385], [4.641, 0.975, 13.594], [4.53, 0.996, 12.025], [0.464, 1.238, 16.197], [1.314, 5.485, 18.555], [7.217, 9.457, 12.63], [8.131, 5.11, 17.467], [2.472, 3.746, 11.792], [5.354, 2.837, 15.69], [2.274, 9.479, 16.998], [5.259, 6.547, 17.231], [0.487, 5.647, 17.262], [2.67, 8.227, 20.823], [2.486, 0.779, 15.734], [3.978, 8.43, 12.01], [7.873, 10.291, 17.366], [5.935, 7.942, 20.885], [9.32, 2.146, 19.39], [8.244, 1.207, 16.968], [9.496, 5.887, 17.789], [4.206, 10.12, 14.174], [4.251, 8.065, 18.722]]}, "structure_after_r2SCAN": {"cell_angstrom": [10.5, 10.5, 30.0], "elements": "O O O O Si O O Si O O O Si O O Si O O Si O O O O O O O O O O Si O Si O Si O O Si O Si O O O O Si O Si O O Si O O Si Si Si O O Si O O O O O Si Si O Si Si O Si Si Si O O O O O O O O O O Hf Hf Hf Hf Hf O Hf O O Hf Hf O O O O O O O O Hf O O O Hf Hf O Hf O O Hf Hf O Hf O O Hf O O O O O O Hf O O Hf Hf Hf O O Hf Hf Hf O Hf O O O O O O O O O O O Y P O O O O P O Y O Y P O Y O P O O O O O O", "tags": "010000101011000010001100101101100111011101101010101010001111111000110110212121212221211122121222221122121221111222212111122112112111222211111221111111111111111111111111", "positions_angstrom": [[1.927, 1.31, 7.749], [7.727, 6.052, 16.276], [3.949, 4.829, 5.978], [0.362, 1.265, 5.628], [1.901, 1.433, 6.116], [4.692, 8.739, 5.494], [6.43, 6.832, 12.137], [2.369, 4.428, 6.108], [1.342, 1.426, 12.25], [0.579, 6.617, 7.551], [0.981, 6.005, 11.877], [4.105, 5.717, 14.747], [9.398, 4.539, 7.329], [5.057, 4.369, 8.178], [8.849, 8.543, 6.173], [2.846, 0.21, 5.601], [0.858, 9.209, 12.01], [0.757, 1.27, 8.865], [10.086, 7.746, 5.452], [2.122, 8.178, 5.972], [10.177, 7.938, 9.951], [8.781, 5.707, 11.634], [7.41, 8.107, 5.54], [7.438, 3.297, 8.554], [5.184, 2.627, 9.952], [5.612, 6.641, 6.787], [4.844, 7.889, 9.574], [2.33, 8.102, 9.991], [5.364, 5.053, 6.747], [10.364, 3.663, 11.864], [2.5, 5.413, 12.132], [6.166, 9.104, 7.612], [8.04, 3.655, 7.077], [0.987, 2.447, 9.908], [10.504, 5.075, 9.642], [8.673, 8.197, 9.337], [9.86, 1.13, 8.061], [0.429, 0.233, 11.707], [2.891, 5.741, 13.655], [0.984, 4.371, 16.363], [2.357, 2.89, 5.554], [8.222, 9.61, 9.956], [7.296, 6.115, 11.052], [6.804, 4.389, 6.266], [1.207, 2.867, 11.48], [1.598, 4.3, 7.563], [7.113, 1.219, 10.897], [5.981, 8.136, 6.304], [3.888, 2.154, 14.05], [1.528, 5.65, 5.353], [5.543, 1.217, 10.596], [9.491, 1.085, 6.473], [6.077, 3.806, 9.313], [8.904, 10.156, 6.022], [3.611, 9.394, 7.8], [0.962, 7.053, 6.034], [5.256, 4.716, 14.274], [9.4, 0.559, 11.821], [7.693, 7.006, 9.726], [0.814, 10.436, 9.976], [6.526, 4.819, 10.455], [7.952, 10.415, 11.364], [3.744, 7.635, 10.746], [8.875, 8.168, 7.747], [4.966, 9.235, 8.69], [0.256, 5.11, 8.067], [3.511, 6.056, 11.049], [10.221, 5.173, 11.246], [3.306, 9.262, 6.2], [0.966, 8.691, 10.456], [5.118, 10.534, 9.602], [8.444, 2.309, 6.253], [2.992, 6.68, 24.364], [8.062, 5.114, 18.706], [2.988, 1.431, 24.367], [9.849, 7.926, 20.214], [6.49, 9.12, 24.423], [1.644, 2.801, 18.539], [4.737, 1.471, 22.413], [6.295, 1.626, 13.853], [9.99, 5.309, 22.893], [4.74, 2.724, 23.997], [1.241, 7.973, 23.995], [0.906, 8.916, 17.121], [8.239, 7.973, 23.994], [9.47, 9.415, 16.788], [3.08, 9.5, 19.041], [10.048, 0.369, 20.857], [8.239, 1.473, 22.412], [1.24, 2.723, 23.996], [1.088, 1.414, 20.044], [2.99, 9.121, 24.426], [1.238, 10.534, 18.682], [1.241, 4.194, 22.607], [1.236, 1.472, 22.411], [2.99, 3.872, 24.424], [9.988, 6.677, 24.365], [8.237, 6.723, 22.41], [4.823, 7.175, 15.016], [10.456, 2.545, 17.198], [6.488, 6.68, 24.365], [9.99, 3.869, 24.418], [2.984, 0.592, 20.597], [2.992, 10.559, 22.898], [8.363, 1.268, 20.268], [6.49, 1.431, 24.367], [6.49, 5.31, 22.894], [1.51, 8.038, 18.694], [8.922, 3.872, 16.686], [8.258, 6.831, 20.225], [4.921, 1.457, 20.307], [8.239, 9.446, 22.607], [6.49, 10.56, 22.897], [9.99, 9.117, 24.418], [6.49, 3.871, 24.422], [6.164, 4.231, 19.215], [4.738, 6.721, 22.408], [7.38, 7.578, 18.458], [4.813, 0.174, 18.807], [2.904, 5.663, 20.809], [3.88, 2.545, 16.728], [4.74, 4.194, 22.607], [4.739, 7.972, 23.995], [6.556, 0.171, 20.743], [1.185, 7.0, 16.221], [8.24, 2.724, 23.995], [3.253, 4.022, 17.917], [4.546, 6.904, 20.364], [4.74, 9.444, 22.608], [6.432, 5.48, 20.764], [1.068, 6.76, 20.314], [6.406, 9.22, 19.077], [9.991, 10.559, 22.895], [1.244, 9.446, 22.608], [2.99, 5.309, 22.894], [8.239, 4.196, 22.606], [4.614, 5.582, 18.777], [3.658, 5.313, 16.278], [4.341, 3.142, 19.443], [10.032, 5.492, 20.745], [6.076, 4.228, 17.256], [9.99, 1.427, 24.368], [1.239, 6.72, 22.41], [6.777, 2.533, 20.021], [6.948, 9.85, 16.782], [8.204, 10.386, 18.75], [5.658, 8.409, 13.332], [4.906, 1.142, 13.5], [4.677, 0.992, 11.96], [0.882, 1.323, 16.03], [1.683, 5.574, 18.35], [7.268, 9.587, 12.497], [8.544, 5.238, 17.22], [2.466, 3.807, 11.78], [5.7, 3.109, 15.458], [2.726, 9.564, 16.827], [5.671, 6.642, 17.031], [0.901, 5.742, 17.028], [3.084, 8.29, 20.614], [2.924, 0.938, 15.699], [3.973, 8.49, 12.04], [8.321, 10.376, 17.141], [6.396, 8.047, 20.68], [9.765, 2.222, 19.159], [8.682, 1.295, 16.748], [9.91, 6.023, 17.515], [4.534, 10.315, 14.187], [4.697, 8.15, 18.538]]}, "notes_on_the_results": {"known_limit": "The melt's height was fixed by an assumed volume for each oxide, mostly near its crystal's, so the added thickness largely repeats that input, and says little about which volumes suit a glass. Also, the blank's own HfO₂ opens about two Si–O–Si bridges a cell, and leaves about four more oxygens on one Si, so a gain in bridges against the blank needn't mean that a layer makes any. "}, "run_times": ["melt and quench of 2 cells with the learned potential PET-MAD, 64 runs (168 atoms): 2,067 to 4,628 s each on 4 vCPUs (AMD EPYC, Intel Xeon).", "r²SCAN relaxation, 128 runs (168 atoms): 126 to 1,154 s each on 16 vCPUs (AMD EPYC, Intel Xeon).", "HSE06 single point, 4 runs (168 atoms): 426 to 1,003 s each on 16 vCPUs (AMD EPYC, Intel Xeon)."]}